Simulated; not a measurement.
{"formula": "TiAu8Zn2", "space_group": "C2/m", "property": "plasma frequency and Fermi velocity", "method": {"name": "r²SCAN", "program": "The DFT code and BoltzTraP2 26.3.1", "known_error": "In our tests on 28 metals, its plasma frequencies missed the measured ones by 13% in the median and were mostly too high, most of all in the magnets Fe and FeSn, at 1.7 and 2.6 times the measured."}, "notes": ["BoltzTraP2 interpolated the bands from 6690 irreducible k-points. The sums over the Fermi surface are at 300 K, without spin–orbit coupling. The plasma frequency is Drude's, unscreened. All electrons are taken to have one mean free path λ, which isn't calculated. Correlations that make electrons heavier are left out.", "These are the figures of the magnetic order that is given, and can change much with that order."], "caution": "The crystal's structure or ground state is in some doubt; see the notes after the results.", "values": {"plasma_frequency_eV": 2.82, "rms_fermi_velocity_1e5_m_per_s": 3.51, "resistivity_times_mean_free_path_1e-16_ohm_m2": 25.4, "lowest_plasma_frequency_eV": 2.65, "highest_plasma_frequency_eV": 3.02, "resistivity_times_mean_free_path_along_best_axis_1e-16_ohm_m2": 22.4, "resistivity_times_mean_free_path_along_worst_axis_1e-16_ohm_m2": 28.1}, "structure": {"cell": {"a": 14.489, "b": 3.986, "c": 6.667, "beta": 107.5}, "sites": [["Ti", "2a", 0, 0, 0], ["Au", "4i", 0.1056, 0, 0.4549], ["Au", "4i", 0.1773, 0, 0.9078], ["Au", "4i", 0.3593, 0, 0.8101], ["Au", "4i", 0.4595, 0, 0.2702], ["Zn", "4i", 0.2773, 0, 0.3444]], "relaxed_in": "r²SCAN", "starting_structure": "a calculated one from the Alexandria database"}, "ground_state": {"method": "r²SCAN", "program": "dft", "energy_above_hull_meV_per_atom": 31, "magnetic_order": "antiferromagnetic", "kind_of_order_is_decided_in_this_method": false}, "notes_on_the_results": {"notes": ["The plasma frequency is 3.02 eV at 25° from [101], 2.79 along b and 2.65 at 17° from [10−1], with a root mean square of 2.82. On their own k-mesh, these sums have 0.41 states per eV and atom at the Fermi level.", "The resistivity times λ is 22.4 × 10⁻¹⁶ Ω m² at 31° from [101], 26.3 along b and 28.1 at 11° from [10−1], with a harmonic mean of 25.4.", "The remaining notes are on the crystal's structure and ground state.", "The magnetic order is undecided, since the lowest states are too close to rank with confidence. DFT often gives a metal weak moments that the real one lacks, so this one's may not be real.", "Spin–orbit coupling takes the ground state's largest spin moment from 0.48 to 0.30 μB."]}, "run_times": {"this_property": ["r²SCAN single point with band energies, 42 runs (22 atoms, 288 k-points, spin-polarised): from 1.9 min (bands at 160 k-points) to 9.7 min (bands at 257 k-points) on 16 vCPUs, summing to 2.6 h.", "BoltzTraP2, band interpolation and Boltzmann transport, 4 runs (22 atoms, 16 bands): from 7 s (110 irreducible k-points) to 35 s (2,244 irreducible k-points) on 4 vCPUs (AMD EPYC), summing to 60 s.", "BoltzTraP2, band interpolation and Boltzmann transport (22 atoms, 16 bands, 6,690 irreducible k-points): 1.9 min on 32 vCPUs (AMD EPYC).", "Together these used 43 vCPU-hours."]}}